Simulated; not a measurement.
{"formula": "Mg2ZnTe3", "space_group": "Cc", "property": "point defect", "of": {"defect": "Zn on Mg's site", "site": ["Mg", "4a", 0.0006, 0.253, 0.5006]}, "method": {"name": "HSE06 supercell at one k-point, with the atoms held where r²SCAN+rVV10 left them after a search in PBEsol, and corrected for its size", "program": "VASP 6.6.1, with our DFT code for the band gap and the permittivities, and pydefect 0.10.1 for the correction", "known_error": "This sort of defect wasn't checked systematically, but donors' levels deeper than 0.1 eV were 0.3 eV from measured ones on average, and anion vacancies' 0.5 eV."}, "notes": ["An electron that might trap itself beside it wasn't sought. Only the nearest neighbours are listed, so longer bonds may be left out.", "The remaining notes are on the crystal's structure and ground state.", "The gap in r²SCAN+rVV10 is typically 20 to 30% too narrow, by our tests.", "With spin–orbit coupling a gap in r²SCAN+rVV10 is usually too narrow, so it needn't be nearer the real one than the gap without."], "caution": "Some of these results are doubtful; see the notes after them.", "values": {"host_band_gap_eV": 2.93, "stable_charges": [0], "transition_levels": []}, "structure": {"cell": {"a": 7.737, "b": 13.444, "c": 7.714, "beta": 109.17}, "sites": [["Mg", "4a", 0, 0.0841, 0], ["Mg", "4a", 0.0006, 0.253, 0.5006], ["Zn", "4a", 0.0012, 0.4199, 0.0014], ["Te", "4a", 0.3633, 0.4159, 0.1189], ["Te", "4a", 0.3799, 0.2421, 0.6199], ["Te", "4a", 0.3824, 0.077, 0.1364]], "relaxed_in": "r²SCAN+rVV10", "starting_structure": "a calculated one from the Alexandria database"}, "ground_state": {"method": "r²SCAN+rVV10", "program": "our DFT code", "energy_above_hull_meV_per_atom": 14, "magnetic_order": "none"}, "notes_on_the_results": {"notes": ["Charges from +2 to −2 were calculated, in a supercell of 48 atoms whose images lie 11.8 Å apart. There, at one mean-value k-point, away from Γ, VASP relaxed 18 defect structures with PBEsol, and then, with r²SCAN+rVV10, the best at each charge that the defect held. A relaxation stops, often at its first step in the second functional, once it is predicted to gain under 4 meV more in the first or 8 meV in the second, and that gain is counted. One that runs out of steps may have up to 50 meV left. The size correction (after Kumagai and Oba) uses a static permittivity of 8.2. Of two sites it is on the one that is lowest at a charge of 0, by 0.01 eV in PBEsol. Its other charges were started only there, and on another site its levels may differ.", "VASP then ran HSE06 on two of the defect's structures and on the perfect cell, with the atoms held. Those are the states that were stable in r²SCAN or might become so, and the hybrid hasn't tested any other charge. The valence-band top is the perfect cell's highest level, moved by r²SCAN's step from its k-point to the true top, and the gap of 2.9 eV is HSE06's by our DFT code. These values leave out spin–orbit coupling, which narrows the ground state's gap by 0.25 eV.", "The defect is neutral at every Fermi level, with no level found in the gap. No positive state was found to be stable in the gap. No negative state was found to be stable in the gap (though the crossing (0/−2) lies only 0.28 eV inside the conduction band).", "Counting from the valence-band top, the study from r²SCAN+rVV10's energies, in the same gap, has no level in the gap.", "At a charge of 0, it has 4 Te at 2.66 Å, where Mg had 4 Te at 2.78 Å.", "HSE06 often makes so wide a gap too narrow, by a few tenths of an eV or, in the widest, by over 2 eV, so levels may lie further from one edge or both than is given, and one just inside the true gap may be missed."]}, "run_times": {"this_property": ["Our DFT code, r²SCAN single point, 2 runs (12 atoms): 28 s (3×3×3 k-mesh) and 40 s (5×5×5 k-mesh) on 4 vCPUs.", "Our DFT code, r²SCAN single point with band energies, 3 runs (12 atoms): from 17 s (4×4×4 k-mesh, bands at 4 k-points) to 2.6 min (3×3×3 k-mesh, bands at 80 k-points) on 4 vCPUs, summing to 3.2 min.", "Our DFT code, HSE06 single point with band energies (12 atoms, 3×3×3 k-mesh, bands at 3 k-points): 75 s on 16 vCPUs (AMD EPYC).", "Our DFT code, r²SCAN DFPT Γ-point phonons, permittivity and Born charges with their ground state (12 atoms, 36 k-points, further k-points of its own for the field's response): 8.8 min on 4 vCPUs (Intel Xeon Platinum 8259CL).", "pydefect, finite-size charge corrections, 16 runs: 2 to 3 s each on 4 vCPUs, summing to 39 s.", "Its runs, timed or not, include those on the perfect crystal, and the semilocal search for the defect's structures."]}}